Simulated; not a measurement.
{"formula": "Cs4SnO4", "space_group": "P2_1/c", "property": "refractive index and optical absorption", "method": {"name": "r²SCAN+rVV10 by independent particles, moved to HSE06's gap, without excitons, local fields, phonons or spin–orbit coupling", "program": "dft", "known_error": "In our tests on 54 crystals with direct gaps over 1.2 eV, it missed the refractive index measured below the gap by 3% on average, while Abbe numbers were about a quarter too high, and absorption near the edge was often only half the measured."}, "notes": ["The remaining notes are on the crystal's structure and ground state.", "The gap in r²SCAN+rVV10 is typically 20 to 30% too narrow, by our tests."], "structure": {"cell": {"a": 11.756, "b": 7.211, "c": 11.526, "beta": 111.82}, "sites": [["Cs", "4e", 0.068, 0.078, 0.2108], ["Cs", "4e", 0.1549, 0.6171, 0.0744], ["Cs", "4e", 0.3753, 0.6722, 0.8933], ["Cs", "4e", 0.4184, 0.1767, 0.7869], ["Sn", "4e", 0.2387, 0.1208, 0.9885], ["O", "4e", 0.0812, 0.2251, 0.9802], ["O", "4e", 0.2068, 0.5171, 0.3315], ["O", "4e", 0.3166, 0.5368, 0.6379], ["O", "4e", 0.3508, 0.1692, 0.5005]], "relaxed_in": "r²SCAN+rVV10", "starting_structure": "a measured one from the Crystallography Open Database"}, "values": {"refractive_index_at_long_wavelengths": 1.79, "electronic_permittivity": 3.2, "refractive_index_at_589_nm": 1.83, "refractive_index_at_589_nm_by_polarisation": {"along a": 1.82, "along b": 1.82, "perpendicular to the ab plane": 1.84}, "birefringence_at_long_wavelengths": 0.014, "birefringence_at_589_nm": 0.016, "abbe_number": 30, "onset_of_direct_absorption_at_1_per_μm_eV": 4.43, "onset_above_band_gap_eV": 0.31, "onset_of_direct_absorption_at_10_per_μm_eV": 5.09, "direct_absorption_at_589_nm_per_μm": 0, "efficiency_of_an_ideal_solar_cell_0.5_μm_thick_by_direct_absorption_percent": 0.0}, "ground_state": {"method": "r²SCAN+rVV10", "program": "dft", "energy_above_hull_meV_per_atom": 0, "magnetic_order": "none"}, "notes_on_the_results": {"notes": ["Every transition is moved up by 0.92 eV, which makes the least direct gap 4.11 eV, as in HSE06. That is also its band gap.", "The transition across r²SCAN+rVV10's least direct gap, at Γ, is forbidden or nearly so: its Kane energy 2|p|²/m is under 0.01 eV. The first transition at that point whose mean Kane energy is 1 eV or more lies 0.34 eV higher.", "Direct absorption that is under 1 per μm, but can still matter in a thick piece, begins at the least direct gap of 4.11 eV.", "Some polarisation reaches 1 per μm at 4.35 eV, and at 4.52 eV all of them do, a spread of 0.17 eV. The first polarisation lies along b and the last nearly perpendicular to the bc plane, 90° apart.", "Up to 11 eV, the mean ε₂, smoothed by 0.1 eV, has peaks of 3.2 at 5.9 eV and 2.6 at 7.6 eV.", "The onsets share the error of HSE06's gap. In our tests on crystals other than halides to which it gave 4 to 6 eV, HSE06 missed 14 measured band gaps by 0.4 eV on average, nearly always too narrow, and 28 edges of absorption by as much, either way.", "The remaining notes are on the crystal's structure and ground state.", "An estimate puts this formula's other structure higher. It rests on a stored DFT result in the DFT code's r²SCAN, shifted by a fit to the scale of the DFT code's r²SCAN+rVV10. Only the shift depends on a structure that a learned potential relaxed."]}, "run_times": {"this_property": ["HSE06 single point with band energies (36 atoms, 9 k-points, bands at 7 k-points): 33 s on 32 vCPUs (AMD EPYC).", "r²SCAN+rVV10 single point with independent-particle optics (36 atoms, 24 k-points, 12-point k-mesh for the optics, 312 bands, k·p interpolation between the k-points): 55 s on 16 vCPUs (AMD EPYC).", "r²SCAN+rVV10 single point with independent-particle optics (36 atoms, 24 k-points, 1 k-point for the optics, 72 empty bands): 34 s on 16 vCPUs (AMD EPYC).", "Together these used 41 vCPU-minutes."]}}